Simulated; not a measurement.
{"formula": "TaVO4", "space_group": "P2/c", "property": "effective masses", "method": {"name": "r²SCAN+U without spin–orbit coupling or phonons, as the bare bands' conductivity masses, averaged over each edge's carriers at 300 K", "program": "The DFT code and BoltzTraP2 26.3.1"}, "notes": ["A carrier's mass is the harmonic mean over directions.", "The distance to the next band is the least at one k-point, among the states within 0.1 eV of the edge.", "The moments are held in their order, which a real crystal may have lost at 300 K. Another order, even of nearly the same energy, can halve or double a heavy mass.", "These masses can depend strongly on the U, and with the same U two codes differed by a quarter in one of our tests. Real carriers in such a crystal may hop as small polarons, which are left out.", "The remaining notes are on the crystal's structure and ground state.", "In our tests on oxides, the gap in r²SCAN with a U missed measured ones by 0.5 eV on average, and was about as often too wide as too narrow.", "r²SCAN+U can choose the wrong magnetic order, or give one to a crystal that really has none."], "caution": "Some of these results are doubtful; see the notes after them.", "structure": {"cell": {"a": 4.642, "b": 5.591, "c": 5.062, "beta": 91.29}, "sites": [["Ta", "2e", 0, 0.1758, 0.25], ["V", "2f", 0.5, 0.6532, 0.25], ["O", "4g", 0.224, 0.1158, 0.5813], ["O", "4g", 0.2688, 0.3832, 0.091]], "relaxed_in": "r²SCAN+U (U = 1 eV on V)", "starting_structure": "a calculated one from the Alexandria database"}, "values": {"electron_mass_mₑ": 4.1, "electron_masses_by_direction_mₑ": {"along b": 2.0, "at 37° from the normal to the ab plane": 7.6, "at 37° from a": 11}, "electron_density_of_states_mass_mₑ": 5.1, "effective_density_of_conduction_states_at_300_K_per_cm3": 2.9e+20, "distance_to_the_next_conduction_band_of_its_spin_eV": 0.0, "hole_mass_mₑ": 7.4, "hole_masses_by_direction_mₑ": {"at 14° from c": 4.7, "along b": 10, "at 14° from the normal to the bc plane": 11}, "hole_density_of_states_mass_mₑ": 8.8, "effective_density_of_valence_states_at_300_K_per_cm3": 6.6e+20, "distance_to_the_next_valence_band_of_its_spin_eV": 0.0}, "ground_state": {"method": "r²SCAN+U", "program": "dft", "energy_above_hull_meV_per_atom": 0, "magnetic_order": "antiferromagnetic"}, "notes_on_the_results": {"notes": ["The gap of these bands, 1.52 eV, is well under HSE06's, 3.02, but HSE06 can overstate the gaps of such compounds, so either may be the nearer.", "The magnetic cell is twice as large as the crystal's primitive cell. That folds the bands, so the next band can be the same one, brought from another wavevector."], "on_the_method": {"known_error": "We have no test on magnets or on bands as narrow as its electrons' and holes', whose masses depend strongly on the functional and the U, and whose real carriers often hop as small polarons."}}, "run_times": {"this_property": ["r²SCAN+U single point with band energies, 6 runs (24 atoms, 150 k-points, spin-polarised): from 13 s (bands at 1 k-point) to 53 s (bands at 320 k-points) on 16 vCPUs (AMD EPYC), summing to 3.5 min.", "BoltzTraP2, band interpolation and Boltzmann transport (24 atoms, 12 bands, 475 irreducible k-points): 7 s on 4 vCPUs (Intel Xeon).", "Together these used 56 vCPU-minutes."]}}